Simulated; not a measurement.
{"material": "NbB on Ga₂AsP(001)", "family": "metallic compounds on III–V and II–VI semiconductors", "design": {"semiconductor": "Ga2AsP", "face": "(001)", "contact": "NbB"}, "name": "NbB on Ga₂AsP(001)", "semiconductor": "Ga2AsP", "semiconductor_face": "(001)", "contact": "NbB", "contact_structure": "relaxed from COD 1511254", "contact_space_group": "Cmcm", "spin": "none, so any magnetic order is left out", "terminating_element": null, "segregated_element": null, "method": "Periodic cells of alternating semiconductor and contact, each with two interfaces and its own orientation of the contact, which takes the strain. The learned potential PET-MAD chose each cell's endings and arrangement. Our DFT code then relaxed all but the semiconductor's middle in r²SCAN (PAW, 480 eV). A barrier joins r²SCAN's Fermi level to the bulk's HSE06 band edges through the electrostatic potential in that middle, with spin–orbit coupling in the valence edge. It and the interface energy are means of the cell's two interfaces. The interface energy is against the bulk semiconductor and the strained contact, whose strain energy is the learned potential's, at the chemical potentials given, which are in the middle of any range that is left free, and against the pure element for any added atoms. That with no reservoir has each cell at the potentials that favour it least, of those that the two crystals allow. A relaxation has settled once its forces are under 0.12 eV/Å and the next step promises under 0.03 eV, or once they are under 0.35 eV/Å and two steps have gained under 0.03 eV.", "check_against_measurements": {"summary": "This method failed its comparison with measurements on such contacts. Against 47 published barriers of cleanly laid contacts on III–V crystals, nearly all pure metals and two on an antimony-covered face, it was 0.30 eV off (root mean square), and 0.19 eV too low on average. The difference between two contacts on one crystal was 0.22 eV off, which is worse than the 0.17 eV of predicting none, though the difference between two semiconductors under one metal did beat that. These compounds, the ordered alloys and interface energies are unchecked. So these values are this method's, and aren't known to be a real contact's.", "properties": {}}, "notes": ["across this face the ordered alloy is a stack of pure planes, and each face is tried with only three of its four endings, so which parent compound's layer the contact meets, and a surplus of up to a plane, needn't be a preference", "arsenic's chemical potential is against its layers as r²SCAN relaxed them, which lie much further apart than in grey arsenic", "every interface is clean and at 0 K; the search lets the outer 3 to 4 Å of each crystal mix, which for a reactive metal can take up most or all of the contact, as that may be only 11 Å thick", "the search is short and can miss the lowest arrangement, and the barriers have no image lowering or band bending", "the k-mesh is shifted to leave out the zone's centre, so states at a band's very edge aren't sampled; a negative barrier means that the Fermi level lies in the band, and its size is rough", "VASP supplied the band edges' small steps from the k-mesh to the true extrema, and the spin–orbit shift", "Ga₂AsP is an ordered crystal, which stands for the alloy with equal parts"], "caution": "Some of these results are doubtful; see the notes after them.", "electron_barrier_eV": 0.92, "hole_barrier_eV": 0.89, "hse06_band_gap_eV": 1.81, "interface_energy_J_per_m2": 1.6, "interface_energy_with_no_reservoir_J_per_m2": 2.94, "values_are": "means over the cells", "cells_without_a_result": 0, "barrier_standard_error_eV": 0.08, "barrier_standard_error_is": "from the 0.14 eV by which such a contact's cells usually scatter", "chemical_potentials_against_the_elements_eV": {"Ga": -0.32, "As": -0.64, "P": -0.64, "Nb": -0.85, "B": -0.85}, "cells": [{"contact_face": "(110)", "contact_strains_percent": [5.3, -0.8], "area_angstrom2": 92.7, "formula": "As24B48Ga51Nb61P31", "electron_barrier_eV": 0.88, "hole_barrier_eV": 0.92, "interface_energy_J_per_m2": 1.61, "rough_electron_barriers_at_the_semiconductors_upper_and_lower_faces_from_the_field_in_its_middle_eV": [0.77, 1.0], "depth_of_the_deepest_atom_whose_bonding_differs_from_the_bulks_angstrom": 5.5, "k_mesh": [4, 2, 1], "largest_force_eV_per_angstrom": 0.036, "relaxation_settled": true, "thickest_mixed_layer_angstrom": 1.3, "contact_atoms": 109, "contact_atoms_over_3.6_angstrom_from_the_semiconductors": 73, "structure_from_the_learned_potential": {"lattice_angstrom": [[0.0, 7.861, 0.0], [-11.791, 0.0, 0.0], [-3.611, -3.83, 38.587]], "species": ["Nb", "Nb", "Nb", "Nb", "Nb", "Nb", "B", "B", "B", "B", "B", "B", "B", "B", "B", "B", "B", "B", "Nb", "Nb", "Nb", "Nb", "Nb", "Nb", "Nb", "Nb", "Nb", "Nb", "Nb", "Nb", "P", "P", "P", "P", "P", "P", "P", "P", "Ga", "Ga", "Ga", "Ga", "Ga", "Ga", "As", "As", "As", "As", "As", "As", "Ga", "Ga", "Ga", "Ga", "Ga", "Ga", "P", "P", "P", "P", "P", "P", "Ga", "Ga", "Ga", "Ga", "Ga", "Ga", "As", "As", "As", "As", "As", "As", "Ga", "Ga", "Ga", "Ga", "Ga", "Ga", "P", "P", "P", "P", "P", "P", "Ga", "Ga", "Ga", "Ga", "Ga", "Ga", "As", "As", "As", "As", "As", "As", "Ga", "Ga", "Ga", "Ga", "Ga", "Ga", "P", "P", "P", "P", "P", "P", "Ga", "Ga", "Ga", "Ga", "Ga", "Ga", "As", "As", "As", "As", "As", "As", "Ga", "Ga", "Ga", "Ga", "Nb", "Ga", "Ga", "Ga", "P", "P", "P", "Ga", "Ga", "P", "P", "Nb", "Nb", "Nb", "Nb", "Nb", "Nb", "Nb", "Nb", "Nb", "Nb", "Nb", "Nb", "B", "B", "B", "B", "B", "B", "B", "B", "B", "B", "B", "B", "Nb", "Nb", "Nb", "Nb", "Nb", "Nb", "Nb", "Nb", "Nb", "Nb", "Nb", "Nb", "B", "B", "B", "B", "B", "B", "B", "B", "B", "B", "B", "B", "Nb", "Nb", "Nb", "Nb", "Nb", "Nb", "Nb", "Nb", "Nb", "Nb", "Nb", "Nb", "B", "B", "B", "B", "B", "B", "B", "B", "B", "B", "B", "B", "Nb", "Nb", "Nb", "Nb", "Nb", "Nb"], "cartesian_positions_angstrom": [[-7.852, 3.24, -17.833], [-5.877, 5.864, -17.83], [-1.961, 3.228, -17.815], [-3.913, 0.605, -17.808], [-11.775, 5.867, -17.79], [-9.812, 0.616, -17.786], [-3.844, 4.485, -16.958], [-9.715, 4.493, -16.944], [-5.785, 1.85, -16.921], [-7.739, 7.118, -16.914], [-11.684, 1.833, -16.865], [-1.85, 7.089, -16.858], [-7.884, 5.305, -16.528], [-4.027, 2.627, -16.532], [-9.881, 2.651, -16.504], [-5.961, 0.031, -16.511], [-2.031, 5.28, -16.496], [-0.061, 0.028, -16.429], [0.005, 3.926, -15.791], [-5.895, 3.923, -15.775], [-7.842, 1.322, -15.71], [-9.772, 6.543, -15.702], [-3.946, 6.522, -15.705], [-2.014, 1.296, -15.688], [-8.788, 3.909, -14.851], [-2.984, 3.901, -14.848], [-6.855, 6.554, -14.778], [-4.926, 1.264, -14.78], [-10.79, 1.365, -14.616], [-0.998, 6.461, -14.608], [-10.732, 5.234, -13.846], [-1.05, 2.61, -13.844], [-4.988, 5.157, -13.822], [-6.787, 2.673, -13.82], [-8.808, 0.02, -13.775], [-2.976, 7.814, -13.766], [-10.09, 3.315, -12.82], [-1.692, 4.541, -12.821], [-11.796, 7.854, -12.295], [-7.232, 7.701, -11.936], [-4.528, 0.168, -11.917], [-3.865, 4.213, -11.852], [-7.903, 3.656, -11.862], [-11.794, 3.926, -11.236], [-7.784, 5.752, -10.531], [-4.0, 2.119, -10.521], [-7.855, 1.723, -10.427], [-3.933, 6.14, -10.416], [-0.108, 1.715, -10.346], [-11.681, 6.136, -10.344], [-9.861, 1.818, -8.985], [-9.72, 5.875, -8.967], [-5.89, 5.863, -8.984], [-5.904, 1.999, -8.985], [-1.927, 6.036, -8.979], [-2.066, 1.982, -8.96], [-9.81, 3.86, -7.686], [-1.977, 3.997, -7.681], [-5.896, 7.862, -7.656], [-5.896, 3.93, -7.616], [-9.778, 7.797, -7.574], [-2.01, 0.058, -7.57], [-7.823, 7.868, -6.26], [-7.87, 3.926, -6.283], [-3.967, 7.857, -6.26], [-3.92, 3.938, -6.284], [0.002, 0.001, -6.272], [0.003, 3.931, -6.311], [-7.861, 1.965, -4.842], [-7.861, 5.896, -4.842], [-3.93, 1.965, -4.842], [-3.93, 5.896, -4.842], [-11.791, 1.965, -4.842], [-11.791, 5.896, -4.842], [-9.826, 1.965, -3.402], [-9.826, 5.896, -3.402], [-5.896, 1.965, -3.402], [-5.896, 5.896, -3.402], [-1.965, 1.965, -3.402], [-1.965, 5.896, -3.402], [-9.826, 7.862, -2.06], [-9.826, 3.931, -2.06], [-5.896, 7.862, -2.06], [-5.896, 3.931, -2.06], [-1.965, 7.862, -2.06], [-1.965, 3.931, -2.06], [-7.861, 7.862, -0.719], [-7.861, 3.931, -0.719], [-3.93, 7.862, -0.719], [-3.93, 3.931, -0.719], [0.0, 0.0, -0.719], [0.0, 3.931, -0.719], [-7.861, 1.965, 0.719], [-7.861, 5.896, 0.719], [-3.93, 1.965, 0.719], [-3.93, 5.896, 0.719], [-11.791, 1.965, 0.719], [-11.791, 5.896, 0.719], [-9.826, 1.965, 2.159], [-9.826, 5.896, 2.159], [-5.896, 1.965, 2.159], [-5.896, 5.896, 2.159], [-1.965, 1.965, 2.159], [-1.965, 5.896, 2.159], [-9.826, 7.862, 3.501], [-9.826, 3.931, 3.501], [-5.896, 7.862, 3.501], [-5.896, 3.931, 3.501], [-1.965, 7.862, 3.501], [-1.965, 3.931, 3.501], [-7.861, 7.862, 4.842], [-7.861, 3.931, 4.842], [-3.93, 7.862, 4.842], [-3.93, 3.931, 4.842], [0.0, 0.0, 4.842], [0.0, 3.931, 4.842], [-7.964, 1.927, 6.325], [-8.055, 5.851, 6.402], [-3.823, 1.964, 6.244], [-3.985, 5.907, 6.332], [-11.675, 2.009, 6.284], [-11.465, 5.908, 6.305], [-1.74, 6.228, 7.389], [-5.859, 1.881, 7.462], [-1.943, 2.099, 7.778], [-6.07, 5.636, 7.808], [-11.477, 3.665, 8.307], [-9.058, 1.702, 8.582], [-9.942, 6.27, 8.46], [-3.711, 5.957, 9.09], [-5.644, 3.527, 9.131], [-1.858, 0.14, 9.123], [-1.629, 4.746, 9.33], [-11.424, 1.244, 9.422], [-7.476, 6.919, 9.443], [-9.395, 3.972, 9.62], [-5.608, 1.096, 9.703], [-1.652, 2.64, 10.687], [-9.52, 0.023, 10.722], [-7.516, 2.654, 10.726], [-5.664, 5.362, 10.758], [-11.437, 5.302, 10.779], [-3.658, 0.094, 10.836], [-4.597, 2.698, 11.553], [-0.694, 0.022, 11.6], [-10.516, 2.678, 11.598], [-2.634, 5.274, 11.625], [-8.515, 5.311, 11.632], [-6.576, 0.052, 11.754], [-8.488, 1.3, 12.469], [-0.601, 3.901, 12.464], [-6.484, 3.926, 12.474], [-10.404, 6.545, 12.496], [-2.551, 1.308, 12.489], [-4.515, 6.538, 12.519], [-0.746, 2.058, 12.831], [-4.661, 4.702, 12.843], [-6.602, 2.111, 12.862], [-2.693, 7.308, 12.866], [-8.629, 7.33, 12.873], [-10.541, 4.693, 12.867], [-8.533, 3.35, 13.72], [-2.64, 3.35, 13.727], [-0.674, 5.962, 13.728], [-10.512, 0.729, 13.743], [-4.597, 0.738, 13.761], [-6.567, 5.962, 13.77], [-7.543, 0.713, 14.658], [-1.637, 0.697, 14.652], [-9.498, 5.939, 14.66], [-5.56, 3.326, 14.648], [-3.6, 5.94, 14.666], [-11.468, 3.316, 14.634], [-5.488, 7.204, 15.566], [-11.398, 7.199, 15.548], [-7.463, 4.576, 15.554], [-3.526, 1.967, 15.557], [-1.566, 4.578, 15.548], [-9.433, 1.965, 15.544], [-3.684, 0.123, 15.928], [-9.589, 0.126, 15.916], [-5.643, 5.365, 15.932], [-1.724, 2.744, 15.915], [-11.553, 5.359, 15.915], [-7.618, 2.75, 15.913], [-1.654, 6.628, 16.819], [-7.545, 6.629, 16.816], [-3.616, 4.01, 16.826], [-11.482, 1.39, 16.809], [-9.515, 4.009, 16.81], [-5.579, 1.392, 16.82], [-8.508, 1.363, 17.706], [-2.613, 1.363, 17.721], [-10.477, 6.602, 17.71], [-6.538, 3.979, 17.718], [-4.574, 6.6, 17.726], [-0.65, 3.98, 17.714], [-6.472, 7.865, 18.603], [-0.586, 7.866, 18.598], [-8.436, 5.237, 18.601], [-4.508, 2.624, 18.617], [-2.545, 5.238, 18.619], [-10.408, 2.624, 18.594], [-4.659, 0.787, 18.983], [-10.559, 0.788, 18.962], [-6.622, 6.02, 18.976], [-2.693, 3.406, 18.99], [-0.734, 6.021, 18.976], [-8.589, 3.407, 18.967], [-2.624, 7.278, 19.887], [-8.52, 7.28, 19.859], [-4.582, 4.658, 19.914], [-0.654, 2.054, 19.875], [-10.484, 4.668, 19.872], [-6.548, 2.049, 19.88]]}, "structure_relaxed_in_r2scan": {"lattice_angstrom": [[0.0, 7.861, 0.0], [-11.791, 0.0, 0.0], [-3.578, -3.831, 38.583]], "species": ["Nb", "Nb", "Nb", "Nb", "Nb", "Nb", "B", "B", "B", "B", "B", "B", "B", "B", "B", "B", "B", "B", "Nb", "Nb", "Nb", "Nb", "Nb", "Nb", "Nb", "Nb", "Nb", "Nb", "Nb", "Nb", "P", "P", "P", "P", "P", "P", "P", "P", "Ga", "Ga", "Ga", "Ga", "Ga", "Ga", "As", "As", "As", "As", "As", "As", "Ga", "Ga", "Ga", "Ga", "Ga", "Ga", "P", "P", "P", "P", "P", "P", "Ga", "Ga", "Ga", "Ga", "Ga", "Ga", "As", "As", "As", "As", "As", "As", "Ga", "Ga", "Ga", "Ga", "Ga", "Ga", "P", "P", "P", "P", "P", "P", "Ga", "Ga", "Ga", "Ga", "Ga", "Ga", "As", "As", "As", "As", "As", "As", "Ga", "Ga", "Ga", "Ga", "Ga", "Ga", "P", "P", "P", "P", "P", "P", "Ga", "Ga", "Ga", "Ga", "Ga", "Ga", "As", "As", "As", "As", "As", "As", "Ga", "Ga", "Ga", "Ga", "Nb", "Ga", "Ga", "Ga", "P", "P", "P", "Ga", "Ga", "P", "P", "Nb", "Nb", "Nb", "Nb", "Nb", "Nb", "Nb", "Nb", "Nb", "Nb", "Nb", "Nb", "B", "B", "B", "B", "B", "B", "B", "B", "B", "B", "B", "B", "Nb", "Nb", "Nb", "Nb", "Nb", "Nb", "Nb", "Nb", "Nb", "Nb", "Nb", "Nb", "B", "B", "B", "B", "B", "B", "B", "B", "B", "B", "B", "B", "Nb", "Nb", "Nb", "Nb", "Nb", "Nb", "Nb", "Nb", "Nb", "Nb", "Nb", "Nb", "B", "B", "B", "B", "B", "B", "B", "B", "B", "B", "B", "B", "Nb", "Nb", "Nb", "Nb", "Nb", "Nb"], "cartesian_positions_angstrom": [[-7.857, 3.249, -17.848], [-5.888, 5.874, -17.838], [-1.966, 3.24, -17.819], [-3.923, 0.612, -17.813], [-11.784, 5.877, -17.801], [-9.828, 0.63, -17.79], [-3.864, 4.483, -16.989], [-9.729, 4.498, -16.968], [-5.801, 1.859, -16.95], [-7.75, 7.127, -16.936], [-11.694, 1.844, -16.894], [-1.86, 7.092, -16.887], [-7.89, 5.314, -16.552], [-4.025, 2.653, -16.559], [-9.878, 2.666, -16.513], [-5.962, 0.047, -16.519], [-2.022, 5.294, -16.499], [-0.069, 0.045, -16.451], [0.002, 3.933, -15.795], [-5.9, 3.934, -15.805], [-7.851, 1.332, -15.713], [-9.764, 6.545, -15.707], [-3.94, 6.531, -15.722], [-2.018, 1.308, -15.703], [-8.77, 3.906, -14.86], [-2.995, 3.92, -14.851], [-6.832, 6.538, -14.784], [-4.93, 1.295, -14.786], [-10.786, 1.362, -14.643], [-1.002, 6.475, -14.633], [-10.749, 5.214, -13.872], [-1.024, 2.64, -13.878], [-4.996, 5.154, -13.819], [-6.759, 2.681, -13.811], [-8.788, 0.017, -13.773], [-2.979, 7.826, -13.767], [-10.113, 3.312, -12.837], [-1.664, 4.536, -12.816], [-11.774, 7.853, -12.314], [-7.228, 7.713, -11.924], [-4.569, 0.141, -11.934], [-3.846, 4.18, -11.868], [-7.923, 3.673, -11.881], [-11.775, 3.925, -11.212], [-7.785, 5.749, -10.522], [-4.008, 2.103, -10.522], [-7.861, 1.742, -10.419], [-3.933, 6.119, -10.42], [-0.108, 1.709, -10.337], [-11.675, 6.145, -10.34], [-9.86, 1.835, -8.975], [-9.716, 5.886, -8.958], [-5.884, 5.858, -8.978], [-5.909, 2.004, -8.978], [-1.93, 6.026, -8.981], [-2.072, 1.974, -8.961], [-9.81, 3.872, -7.675], [-1.98, 3.99, -7.679], [-5.894, 7.862, -7.652], [-5.895, 3.931, -7.603], [-9.779, 7.809, -7.566], [-2.009, 0.051, -7.569], [-7.82, 7.867, -6.265], [-7.872, 3.925, -6.287], [-3.969, 7.855, -6.266], [-3.917, 3.936, -6.288], [0.001, -0.0, -6.278], [-0.001, 3.931, -6.32], [-7.861, 1.965, -4.842], [-7.861, 5.896, -4.842], [-3.93, 1.965, -4.842], [-3.93, 5.896, -4.842], [-11.791, 1.965, -4.842], [-11.791, 5.896, -4.842], [-9.826, 1.965, -3.402], [-9.826, 5.896, -3.402], [-5.896, 1.965, -3.402], [-5.896, 5.896, -3.402], [-1.965, 1.965, -3.402], [-1.965, 5.896, -3.402], [-9.826, 7.862, -2.06], [-9.826, 3.931, -2.06], [-5.896, 7.862, -2.06], [-5.896, 3.931, -2.06], [-1.965, 7.862, -2.06], [-1.965, 3.931, -2.06], [-7.861, 7.862, -0.719], [-7.861, 3.931, -0.719], [-3.93, 7.862, -0.719], [-3.93, 3.931, -0.719], [0.0, 0.0, -0.719], [0.0, 3.931, -0.719], [-7.861, 1.965, 0.719], [-7.861, 5.896, 0.719], [-3.93, 1.965, 0.719], [-3.93, 5.896, 0.719], [-11.791, 1.965, 0.719], [-11.791, 5.896, 0.719], [-9.826, 1.965, 2.159], [-9.826, 5.896, 2.159], [-5.896, 1.965, 2.159], [-5.896, 5.896, 2.159], [-1.965, 1.965, 2.159], [-1.965, 5.896, 2.159], [-9.826, 7.862, 3.501], [-9.826, 3.931, 3.501], [-5.896, 7.862, 3.501], [-5.896, 3.931, 3.501], [-1.965, 7.862, 3.501], [-1.965, 3.931, 3.501], [-7.861, 7.862, 4.842], [-7.861, 3.931, 4.842], [-3.93, 7.862, 4.842], [-3.93, 3.931, 4.842], [0.0, 0.0, 4.842], [0.0, 3.931, 4.842], [-7.972, 1.932, 6.316], [-8.032, 5.849, 6.378], [-3.8, 1.966, 6.241], [-4.016, 5.906, 6.306], [-11.676, 2.016, 6.308], [-11.521, 5.903, 6.306], [-1.796, 6.274, 7.403], [-5.851, 1.892, 7.432], [-1.944, 2.126, 7.798], [-6.058, 5.645, 7.832], [-11.494, 3.731, 8.346], [-9.052, 1.716, 8.582], [-9.917, 6.262, 8.488], [-3.704, 6.022, 9.16], [-5.703, 3.46, 9.188], [-1.857, 0.175, 9.156], [-1.644, 4.809, 9.374], [-11.421, 1.258, 9.433], [-7.484, 6.885, 9.496], [-9.409, 3.98, 9.661], [-5.627, 1.072, 9.666], [-1.643, 2.657, 10.673], [-9.52, 0.032, 10.722], [-7.554, 2.643, 10.763], [-5.667, 5.337, 10.74], [-11.41, 5.292, 10.774], [-3.674, 0.128, 10.855], [-4.596, 2.693, 11.576], [-0.704, 0.042, 11.607], [-10.504, 2.689, 11.645], [-2.621, 5.258, 11.661], [-8.517, 5.293, 11.659], [-6.556, 0.061, 11.775], [-8.49, 1.287, 12.494], [-0.608, 3.896, 12.482], [-6.51, 3.924, 12.491], [-10.416, 6.544, 12.502], [-2.562, 1.319, 12.513], [-4.528, 6.536, 12.516], [-0.76, 2.073, 12.833], [-4.678, 4.724, 12.853], [-6.618, 2.118, 12.894], [-2.704, 7.33, 12.875], [-8.624, 7.344, 12.881], [-10.544, 4.717, 12.901], [-8.544, 3.349, 13.753], [-2.643, 3.352, 13.743], [-0.684, 5.968, 13.741], [-10.513, 0.724, 13.751], [-4.611, 0.736, 13.782], [-6.567, 5.962, 13.783], [-7.54, 0.719, 14.682], [-1.638, 0.707, 14.657], [-9.498, 5.948, 14.675], [-5.562, 3.334, 14.661], [-3.604, 5.95, 14.676], [-11.473, 3.327, 14.65], [-5.495, 7.205, 15.562], [-11.399, 7.2, 15.547], [-7.473, 4.575, 15.556], [-3.53, 1.968, 15.557], [-1.572, 4.583, 15.548], [-9.443, 1.96, 15.545], [-3.67, 0.135, 15.936], [-9.58, 0.138, 15.925], [-5.624, 5.38, 15.944], [-1.711, 2.756, 15.924], [-11.537, 5.372, 15.921], [-7.597, 2.759, 15.93], [-1.647, 6.63, 16.815], [-7.534, 6.625, 16.814], [-3.606, 4.012, 16.825], [-11.474, 1.39, 16.808], [-9.508, 4.01, 16.811], [-5.573, 1.395, 16.822], [-8.502, 1.375, 17.708], [-2.604, 1.374, 17.72], [-10.47, 6.612, 17.709], [-6.532, 3.993, 17.718], [-4.567, 6.614, 17.728], [-0.64, 3.994, 17.712], [-6.469, 7.867, 18.591], [-0.582, 7.869, 18.587], [-8.434, 5.241, 18.593], [-4.503, 2.627, 18.606], [-2.537, 5.244, 18.607], [-10.407, 2.625, 18.583], [-4.635, 0.806, 18.981], [-10.536, 0.805, 18.959], [-6.602, 6.038, 18.975], [-2.67, 3.426, 18.985], [-0.714, 6.036, 18.97], [-8.566, 3.424, 18.965], [-2.602, 7.284, 19.862], [-8.503, 7.283, 19.835], [-4.564, 4.664, 19.891], [-0.632, 2.056, 19.859], [-10.463, 4.669, 19.858], [-6.53, 2.05, 19.867]]}}, {"contact_face": "(110)", "contact_strains_percent": [6.5, -2.0], "area_angstrom2": 92.7, "formula": "As24B48Ga50Nb60P29", "electron_barrier_eV": 0.96, "hole_barrier_eV": 0.85, "interface_energy_J_per_m2": 1.53, "rough_electron_barriers_at_the_semiconductors_upper_and_lower_faces_from_the_field_in_its_middle_eV": [1.02, 0.89], "depth_of_the_deepest_atom_whose_bonding_differs_from_the_bulks_angstrom": 4.3, "k_mesh": [6, 2, 1], "largest_force_eV_per_angstrom": 0.05, "relaxation_settled": true, "thickest_mixed_layer_angstrom": 0.0, "contact_atoms": 108, "contact_atoms_over_3.6_angstrom_from_the_semiconductors": 74, "structure_from_the_learned_potential": {"lattice_angstrom": [[3.93, 3.931, 0.0], [-11.791, 11.792, 0.0], [1.0, -3.101, 38.249]], "species": ["Nb", "Nb", "Nb", "Nb", "Nb", "Nb", "B", "B", "B", "B", "B", "B", "B", "B", "B", "B", "B", "B", "Nb", "Nb", "Nb", "Nb", "Nb", "Nb", "Nb", "Nb", "Nb", "Nb", "Nb", "Nb", "P", "P", "P", "P", "P", "P", "Ga", "Ga", "Ga", "Ga", "Ga", "Ga", "As", "As", "As", "As", "As", "As", "Ga", "Ga", "Ga", "Ga", "Ga", "Ga", "P", "P", "P", "P", "P", "P", "Ga", "Ga", "Ga", "Ga", "Ga", "Ga", "As", "As", "As", "As", "As", "As", "Ga", "Ga", "Ga", "Ga", "Ga", "Ga", "P", "P", "P", "P", "P", "P", "Ga", "Ga", "Ga", "Ga", "Ga", "Ga", "As", "As", "As", "As", "As", "As", "Ga", "Ga", "Ga", "Ga", "Ga", "Ga", "P", "P", "P", "P", "P", "P", "Ga", "Ga", "Ga", "Ga", "Ga", "Ga", "As", "As", "As", "As", "As", "As", "Ga", "Ga", "Ga", "Ga", "Ga", "Ga", "P", "P", "P", "Ga", "Ga", "P", "P", "Nb", "Nb", "Nb", "Nb", "Nb", "Nb", "Nb", "Nb", "Nb", "Nb", "Nb", "Nb", "B", "B", "B", "B", "B", "B", "B", "B", "B", "B", "B", "B", "Nb", "Nb", "Nb", "Nb", "Nb", "Nb", "Nb", "Nb", "Nb", "Nb", "Nb", "Nb", "B", "B", "B", "B", "B", "B", "B", "B", "B", "B", "B", "B", "Nb", "Nb", "Nb", "Nb", "Nb", "Nb", "Nb", "Nb", "Nb", "Nb", "Nb", "Nb", "B", "B", "B", "B", "B", "B", "B", "B", "B", "B", "B", "B", "Nb", "Nb", "Nb", "Nb", "Nb", "Nb"], "cartesian_positions_angstrom": [[-4.105, 10.596, -17.566], [-7.353, 11.265, -17.547], [-4.774, 6.007, -17.533], [-10.619, 11.926, -17.504], [-1.478, 5.357, -17.491], [1.804, 4.722, -17.481], [-7.022, 13.508, -16.67], [-7.707, 8.91, -16.676], [-4.485, 8.252, -16.658], [-1.222, 7.587, -16.62], [-1.845, 3.01, -16.597], [1.45, 2.352, -16.582], [-5.507, 12.186, -16.315], [-6.201, 7.567, -16.309], [-8.772, 12.816, -16.244], [-2.932, 6.912, -16.241], [0.349, 6.245, -16.178], [-0.238, 1.659, -16.168], [-9.089, 10.447, -15.455], [-2.678, 9.147, -15.451], [-8.457, 15.039, -15.415], [-3.307, 4.547, -15.411], [-5.886, 9.784, -15.412], [0.008, 3.887, -15.306], [-3.926, 11.728, -14.617], [-7.126, 12.41, -14.582], [-4.634, 7.149, -14.568], [1.986, 5.846, -14.54], [-1.401, 6.535, -14.5], [-10.347, 13.03, -14.486], [-10.667, 10.724, -13.537], [-1.111, 8.844, -13.523], [1.792, 3.557, -13.338], [-1.801, 4.212, -13.33], [-6.011, 8.606, -13.057], [-5.778, 10.958, -13.037], [-8.136, 11.833, -12.153], [-3.657, 7.805, -12.145], [0.004, 3.947, -11.816], [3.711, 3.821, -11.787], [-3.702, 4.057, -11.742], [-3.935, 11.777, -11.682], [-0.037, 1.933, -10.445], [-8.017, 9.934, -10.481], [-3.776, 9.702, -10.467], [0.033, 5.937, -10.426], [-7.951, 13.646, -10.388], [-3.837, 6.019, -10.359], [-5.899, 9.825, -9.123], [-1.96, 1.963, -8.945], [-5.964, 13.754, -8.957], [-9.863, 13.719, -8.942], [-5.83, 5.898, -8.944], [-1.928, 5.932, -8.919], [-5.897, 11.758, -7.672], [-5.897, 7.897, -7.669], [1.942, 3.917, -7.627], [-1.938, 3.934, -7.62], [-9.866, 11.773, -7.597], [-1.923, 7.879, -7.585], [-7.862, 7.862, -6.298], [-7.858, 11.784, -6.289], [-3.901, 3.935, -6.257], [-3.935, 7.872, -6.286], [-0.024, -0.002, -6.262], [0.004, 3.931, -6.261], [-7.861, 9.827, -4.842], [-7.861, 13.758, -4.842], [-3.93, 5.896, -4.842], [-3.93, 9.827, -4.842], [0.0, 1.965, -4.842], [0.0, 5.896, -4.842], [-5.896, 13.758, -3.402], [-9.826, 13.758, -3.402], [-1.965, 9.827, -3.402], [-5.896, 9.827, -3.402], [1.965, 5.896, -3.402], [-1.965, 5.896, -3.402], [-5.896, 11.792, -2.06], [-9.826, 11.792, -2.06], [-1.965, 7.862, -2.06], [-5.896, 7.862, -2.06], [1.965, 3.931, -2.06], [-1.965, 3.931, -2.06], [-7.861, 7.862, -0.719], [-7.861, 11.792, -0.719], [-3.93, 3.931, -0.719], [-3.93, 7.862, -0.719], [0.0, 0.0, -0.719], [0.0, 3.931, -0.719], [-7.861, 9.827, 0.719], [-7.861, 13.758, 0.719], [-3.93, 5.896, 0.719], [-3.93, 9.827, 0.719], [0.0, 1.965, 0.719], [0.0, 5.896, 0.719], [-5.896, 13.758, 2.159], [-9.826, 13.758, 2.159], [-1.965, 9.827, 2.159], [-5.896, 9.827, 2.159], [1.965, 5.896, 2.159], [-1.965, 5.896, 2.159], [-5.896, 11.792, 3.501], [-9.826, 11.792, 3.501], [-1.965, 7.862, 3.501], [-5.896, 7.862, 3.501], [1.965, 3.931, 3.501], [-1.965, 3.931, 3.501], [-7.861, 7.862, 4.842], [-7.861, 11.792, 4.842], [-3.93, 3.931, 4.842], [-3.93, 7.862, 4.842], [0.0, 0.0, 4.842], [0.0, 3.931, 4.842], [-7.896, 9.824, 6.159], [-7.951, 13.766, 6.313], [-3.811, 5.928, 6.305], [-3.895, 9.818, 6.279], [-0.069, 1.931, 6.345], [0.026, 5.878, 6.355], [-9.834, 9.778, 7.57], [-5.975, 9.938, 7.574], [-5.802, 6.023, 7.668], [-9.92, 13.529, 7.794], [1.938, 5.769, 7.926], [-1.883, 5.937, 7.896], [-5.898, 11.84, 8.906], [-6.388, 8.009, 8.989], [-9.446, 11.476, 9.088], [-4.289, 9.032, 9.541], [-1.658, 8.16, 9.302], [-2.021, 3.817, 9.572], [1.457, 3.165, 9.651], [1.653, 5.43, 10.647], [-4.959, 6.657, 10.705], [-1.685, 6.004, 10.735], [-10.827, 12.661, 10.743], [-4.26, 11.398, 10.742], [-7.546, 11.966, 10.745], [-0.337, 3.437, 11.508], [-9.525, 10.034, 11.542], [-3.651, 4.069, 11.535], [-6.222, 9.331, 11.588], [-8.84, 14.578, 11.649], [-2.951, 8.646, 11.698], [-0.033, 5.641, 12.387], [-0.726, 1.099, 12.408], [-3.333, 6.281, 12.421], [-6.575, 6.957, 12.438], [-9.242, 12.236, 12.444], [-5.943, 11.549, 12.441], [1.5, 4.337, 12.793], [-10.921, 11.528, 12.81], [-7.663, 10.854, 12.808], [-5.04, 5.62, 12.83], [-1.782, 4.942, 12.817], [-4.408, 10.225, 12.823], [-2.137, 2.626, 13.687], [-4.755, 7.864, 13.701], [-8.014, 8.537, 13.694], [-1.479, 7.184, 13.699], [1.149, 1.979, 13.702], [-7.362, 13.112, 13.708], [-3.443, 5.201, 14.596], [-0.164, 4.553, 14.583], [-2.79, 9.809, 14.612], [-9.338, 11.123, 14.603], [-6.064, 10.467, 14.607], [3.105, 3.918, 14.598], [0.138, 6.776, 15.491], [-0.524, 2.208, 15.5], [-3.143, 7.437, 15.492], [-5.76, 12.7, 15.504], [-6.424, 8.115, 15.494], [-9.037, 13.35, 15.509], [1.672, 5.464, 15.869], [-10.772, 12.677, 15.883], [-1.598, 6.104, 15.868], [-4.227, 11.378, 15.873], [-4.873, 6.772, 15.871], [-7.501, 12.03, 15.883], [1.322, 3.112, 16.783], [-7.194, 14.259, 16.783], [-1.952, 3.756, 16.768], [-4.576, 9.013, 16.757], [-1.298, 8.343, 16.754], [-7.851, 9.678, 16.771], [-3.269, 6.348, 17.642], [0.007, 5.689, 17.656], [-6.544, 7.02, 17.642], [-9.166, 12.263, 17.68], [-5.891, 11.614, 17.662], [-0.649, 1.112, 17.67], [-3.627, 3.99, 18.54], [-0.348, 3.335, 18.567], [-2.968, 8.587, 18.525], [-9.518, 9.915, 18.566], [-6.245, 9.259, 18.539], [-8.858, 14.488, 18.58], [-2.082, 2.662, 18.932], [1.192, 2.017, 18.955], [-1.428, 7.254, 18.907], [-7.974, 8.589, 18.923], [-4.701, 7.922, 18.9], [-7.325, 13.174, 18.949], [1.486, 4.242, 19.858], [-10.948, 11.461, 19.875], [-1.792, 4.894, 19.817], [-4.391, 10.16, 19.792], [-5.059, 5.562, 19.794], [-7.67, 10.816, 19.838]]}, "structure_relaxed_in_r2scan": {"lattice_angstrom": [[3.93, 3.931, 0.0], [-11.791, 11.792, 0.0], [1.02, -3.092, 38.236]], "species": ["Nb", "Nb", "Nb", "Nb", "Nb", "Nb", "B", "B", "B", "B", "B", "B", "B", "B", "B", "B", "B", "B", "Nb", "Nb", "Nb", "Nb", "Nb", "Nb", "Nb", "Nb", "Nb", "Nb", "Nb", "Nb", "P", "P", "P", "P", "P", "P", "Ga", "Ga", "Ga", "Ga", "Ga", "Ga", "As", "As", "As", "As", "As", "As", "Ga", "Ga", "Ga", "Ga", "Ga", "Ga", "P", "P", "P", "P", "P", "P", "Ga", "Ga", "Ga", "Ga", "Ga", "Ga", "As", "As", "As", "As", "As", "As", "Ga", "Ga", "Ga", "Ga", "Ga", "Ga", "P", "P", "P", "P", "P", "P", "Ga", "Ga", "Ga", "Ga", "Ga", "Ga", "As", "As", "As", "As", "As", "As", "Ga", "Ga", "Ga", "Ga", "Ga", "Ga", "P", "P", "P", "P", "P", "P", "Ga", "Ga", "Ga", "Ga", "Ga", "Ga", "As", "As", "As", "As", "As", "As", "Ga", "Ga", "Ga", "Ga", "Ga", "Ga", "P", "P", "P", "Ga", "Ga", "P", "P", "Nb", "Nb", "Nb", "Nb", "Nb", "Nb", "Nb", "Nb", "Nb", "Nb", "Nb", "Nb", "B", "B", "B", "B", "B", "B", "B", "B", "B", "B", "B", "B", "Nb", "Nb", "Nb", "Nb", "Nb", "Nb", "Nb", "Nb", "Nb", "Nb", "Nb", "Nb", "B", "B", "B", "B", "B", "B", "B", "B", "B", "B", "B", "B", "Nb", "Nb", "Nb", "Nb", "Nb", "Nb", "Nb", "Nb", "Nb", "Nb", "Nb", "Nb", "B", "B", "B", "B", "B", "B", "B", "B", "B", "B", "B", "B", "Nb", "Nb", "Nb", "Nb", "Nb", "Nb"], "cartesian_positions_angstrom": [[-4.108, 10.588, -17.566], [-7.358, 11.266, -17.541], [-4.773, 5.999, -17.53], [-10.611, 11.923, -17.488], [-1.477, 5.35, -17.48], [1.816, 4.712, -17.464], [-7.033, 13.497, -16.682], [-7.709, 8.89, -16.698], [-4.506, 8.227, -16.656], [-1.254, 7.592, -16.623], [-1.878, 3.009, -16.615], [1.445, 2.339, -16.594], [-5.5, 12.178, -16.324], [-6.207, 7.559, -16.329], [-8.756, 12.823, -16.231], [-2.949, 6.904, -16.238], [0.352, 6.24, -16.166], [-0.206, 1.639, -16.151], [-9.087, 10.451, -15.498], [-2.702, 9.169, -15.472], [-8.463, 15.04, -15.434], [-3.324, 4.56, -15.438], [-5.896, 9.791, -15.445], [-0.008, 3.885, -15.365], [-3.931, 11.727, -14.626], [-7.108, 12.446, -14.56], [-4.664, 7.101, -14.557], [2.005, 5.852, -14.541], [-1.44, 6.529, -14.488], [-10.304, 13.032, -14.457], [-10.664, 10.729, -13.571], [-1.104, 8.81, -13.566], [1.769, 3.564, -13.334], [-1.797, 4.173, -13.326], [-6.035, 8.61, -13.1], [-5.75, 10.94, -13.07], [-8.073, 11.864, -12.112], [-3.71, 7.762, -12.114], [0.004, 3.953, -11.798], [3.745, 3.874, -11.832], [-3.722, 4.022, -11.767], [-3.927, 11.769, -11.713], [-0.03, 1.942, -10.41], [-7.991, 9.922, -10.478], [-3.802, 9.701, -10.468], [0.028, 5.939, -10.391], [-7.935, 13.698, -10.381], [-3.861, 5.979, -10.341], [-5.9, 9.82, -9.1], [-1.961, 1.968, -8.928], [-5.945, 13.774, -8.955], [-9.85, 13.74, -8.932], [-5.859, 5.876, -8.935], [-1.939, 5.921, -8.909], [-5.897, 11.771, -7.675], [-5.904, 7.882, -7.664], [1.947, 3.928, -7.61], [-1.941, 3.934, -7.603], [-9.852, 11.788, -7.595], [-1.937, 7.868, -7.575], [-7.867, 7.862, -6.303], [-7.85, 11.786, -6.292], [-3.909, 3.934, -6.259], [-3.946, 7.867, -6.287], [-0.014, -0.003, -6.265], [0.004, 3.931, -6.259], [-7.861, 9.827, -4.842], [-7.861, 13.758, -4.842], [-3.93, 5.896, -4.842], [-3.93, 9.827, -4.842], [0.0, 1.965, -4.842], [0.0, 5.896, -4.842], [-5.896, 13.758, -3.402], [-9.826, 13.758, -3.402], [-1.965, 9.827, -3.402], [-5.896, 9.827, -3.402], [1.965, 5.896, -3.402], [-1.965, 5.896, -3.402], [-5.896, 11.792, -2.06], [-9.826, 11.792, -2.06], [-1.965, 7.862, -2.06], [-5.896, 7.862, -2.06], [1.965, 3.931, -2.06], [-1.965, 3.931, -2.06], [-7.861, 7.862, -0.719], [-7.861, 11.792, -0.719], [-3.93, 3.931, -0.719], [-3.93, 7.862, -0.719], [0.0, 0.0, -0.719], [0.0, 3.931, -0.719], [-7.861, 9.827, 0.719], [-7.861, 13.758, 0.719], [-3.93, 5.896, 0.719], [-3.93, 9.827, 0.719], [0.0, 1.965, 0.719], [0.0, 5.896, 0.719], [-5.896, 13.758, 2.159], [-9.826, 13.758, 2.159], [-1.965, 9.827, 2.159], [-5.896, 9.827, 2.159], [1.965, 5.896, 2.159], [-1.965, 5.896, 2.159], [-5.896, 11.792, 3.501], [-9.826, 11.792, 3.501], [-1.965, 7.862, 3.501], [-5.896, 7.862, 3.501], [1.965, 3.931, 3.501], [-1.965, 3.931, 3.501], [-7.861, 7.862, 4.842], [-7.861, 11.792, 4.842], [-3.93, 3.931, 4.842], [-3.93, 7.862, 4.842], [0.0, 0.0, 4.842], [0.0, 3.931, 4.842], [-7.939, 9.818, 6.153], [-7.958, 13.77, 6.316], [-3.807, 5.925, 6.302], [-3.882, 9.819, 6.282], [-0.056, 1.937, 6.346], [0.029, 5.882, 6.346], [-9.857, 9.755, 7.608], [-5.991, 9.916, 7.522], [-5.781, 6.046, 7.701], [-9.906, 13.499, 7.825], [1.951, 5.8, 7.9], [-1.886, 5.982, 7.883], [-5.951, 11.77, 8.866], [-6.382, 8.014, 8.993], [-9.424, 11.47, 9.102], [-4.245, 9.089, 9.484], [-1.59, 8.198, 9.365], [-2.036, 3.822, 9.591], [1.463, 3.148, 9.699], [1.629, 5.422, 10.637], [-4.986, 6.713, 10.726], [-1.7, 5.999, 10.733], [-10.813, 12.655, 10.748], [-4.298, 11.433, 10.729], [-7.54, 11.98, 10.746], [-0.35, 3.453, 11.577], [-9.498, 10.025, 11.638], [-3.664, 4.085, 11.59], [-6.22, 9.315, 11.628], [-8.816, 14.575, 11.686], [-2.982, 8.647, 11.713], [-0.057, 5.66, 12.397], [-0.752, 1.128, 12.412], [-3.359, 6.298, 12.418], [-6.604, 6.972, 12.454], [-9.24, 12.262, 12.476], [-5.94, 11.566, 12.47], [1.513, 4.342, 12.807], [-10.886, 11.534, 12.842], [-7.642, 10.87, 12.837], [-5.056, 5.643, 12.844], [-1.785, 4.961, 12.855], [-4.413, 10.263, 12.84], [-2.156, 2.636, 13.681], [-4.756, 7.881, 13.709], [-8.017, 8.555, 13.71], [-1.496, 7.199, 13.69], [1.128, 1.989, 13.708], [-7.363, 13.125, 13.723], [-3.446, 5.215, 14.623], [-0.168, 4.568, 14.61], [-2.789, 9.825, 14.64], [-9.317, 11.138, 14.636], [-6.056, 10.482, 14.64], [3.12, 3.933, 14.636], [0.107, 6.797, 15.495], [-0.552, 2.226, 15.504], [-3.168, 7.459, 15.491], [-5.769, 12.712, 15.507], [-6.442, 8.13, 15.495], [-9.05, 13.37, 15.511], [1.695, 5.464, 15.886], [-10.742, 12.673, 15.902], [-1.583, 6.109, 15.884], [-4.204, 11.382, 15.887], [-4.85, 6.773, 15.883], [-7.472, 12.032, 15.906], [1.316, 3.119, 16.765], [-7.192, 14.266, 16.768], [-1.966, 3.764, 16.748], [-4.582, 9.022, 16.742], [-1.307, 8.349, 16.735], [-7.85, 9.688, 16.757], [-3.259, 6.36, 17.657], [0.016, 5.697, 17.674], [-6.529, 7.033, 17.66], [-9.149, 12.269, 17.695], [-5.871, 11.623, 17.683], [-0.635, 1.122, 17.695], [-3.645, 4.007, 18.523], [-0.371, 3.354, 18.551], [-2.983, 8.604, 18.509], [-9.524, 9.929, 18.558], [-6.253, 9.273, 18.527], [-8.869, 14.501, 18.566], [-2.051, 2.657, 18.933], [1.233, 2.01, 18.953], [-1.404, 7.253, 18.907], [-7.94, 8.59, 18.921], [-4.673, 7.924, 18.901], [-7.286, 13.168, 18.954], [1.479, 4.24, 19.826], [-10.947, 11.467, 19.844], [-1.802, 4.896, 19.786], [-4.384, 10.161, 19.765], [-5.06, 5.563, 19.756], [-7.663, 10.822, 19.813]]}}, {"contact_face": "(110)", "contact_strains_percent": [6.3, -1.8], "area_angstrom2": 77.2, "formula": "As25B40Ga46Nb50P25", "electron_barrier_eV": 0.9, "hole_barrier_eV": 0.9, "interface_energy_J_per_m2": 1.65, "k_mesh": [6, 2, 1], "largest_force_eV_per_angstrom": 0.09, "relaxation_settled": true, "thickest_mixed_layer_angstrom": 0.0, "contact_atoms": 90, "contact_atoms_over_3.6_angstrom_from_the_semiconductors": 64, "structure_from_the_learned_potential": {"lattice_angstrom": [[3.93, 3.931, 0.0], [-11.791, 7.861, 0.0], [-0.379, -0.523, 41.224]], "species": ["Nb", "Nb", "Nb", "Nb", "Nb", "B", "B", "B", "B", "B", "B", "B", "B", "B", "B", "Nb", "Nb", "Nb", "Nb", "Nb", "Nb", "Nb", "Nb", "Nb", "Nb", "P", "P", "As", "P", "P", "P", "Ga", "Ga", "Ga", "Ga", "Ga", "As", "As", "As", "As", "As", "Ga", "Ga", "Ga", "Ga", "Ga", "P", "P", "P", "P", "P", "Ga", "Ga", "Ga", "Ga", "Ga", "As", "As", "As", "As", "As", "Ga", "Ga", "Ga", "Ga", "Ga", "P", "P", "P", "P", "P", "Ga", "Ga", "Ga", "Ga", "Ga", "As", "As", "As", "As", "As", "Ga", "Ga", "Ga", "Ga", "Ga", "P", "P", "P", "P", "P", "Ga", "Ga", "Ga", "Ga", "Ga", "As", "As", "As", "As", "As", "Ga", "Ga", "Ga", "Ga", "Ga", "P", "P", "P", "P", "P", "Ga", "Ga", "Ga", "Ga", "Ga", "As", "Ga", "As", "As", "As", "Nb", "Nb", "Nb", "Nb", "Nb", "Nb", "Nb", "Nb", "Nb", "Nb", "B", "B", "B", "B", "B", "B", "B", "B", "B", "B", "Nb", "Nb", "Nb", "Nb", "Nb", "Nb", "Nb", "Nb", "Nb", "Nb", "B", "B", "B", "B", "B", "B", "B", "B", "B", "B", "Nb", "Nb", "Nb", "Nb", "Nb", "Nb", "Nb", "Nb", "Nb", "Nb", "B", "B", "B", "B", "B", "B", "B", "B", "B", "B", "Nb", "Nb", "Nb", "Nb", "Nb"], "cartesian_positions_angstrom": [[-1.86, 2.831, -17.853], [-8.169, 8.307, -17.846], [-7.372, 5.16, -17.844], [2.851, 3.593, -17.849], [-2.647, 5.963, -17.835], [-0.354, 6.361, -16.975], [0.399, 3.184, -16.965], [-10.618, 7.904, -16.953], [-5.905, 8.683, -16.95], [-5.079, 5.57, -16.947], [-6.501, 7.007, -16.593], [-5.667, 3.87, -16.587], [-0.925, 4.625, -16.585], [-7.283, 10.143, -16.573], [-0.184, 1.48, -16.546], [1.355, 4.997, -15.816], [-8.95, 6.559, -15.796], [-3.4, 4.253, -15.742], [-4.269, 7.394, -15.713], [-9.734, 9.704, -15.681], [-7.044, 8.53, -14.874], [-1.468, 6.227, -14.866], [-6.18, 5.398, -14.861], [-0.652, 3.064, -14.829], [-7.763, 11.657, -14.802], [1.658, 3.474, -13.789], [-9.36, 7.983, -13.776], [-3.023, 2.41, -13.71], [-5.613, 7.364, -13.26], [-2.129, 4.536, -13.156], [-1.957, 7.812, -12.947], [-7.847, 11.776, -12.147], [-7.73, 7.866, -11.984], [0.001, 3.884, -11.931], [-3.906, 7.793, -11.708], [-4.019, 4.058, -11.569], [-7.842, 9.86, -10.559], [-0.019, 1.887, -10.53], [-7.9, 5.941, -10.465], [0.04, 5.851, -10.383], [-3.929, 5.962, -10.152], [-9.814, 9.807, -9.082], [-5.939, 9.871, -9.02], [-1.915, 1.918, -8.974], [-5.984, 5.93, -8.907], [-1.894, 5.875, -8.87], [-9.837, 7.883, -7.66], [1.982, 3.881, -7.66], [-5.932, 7.916, -7.624], [-1.934, 3.88, -7.607], [-5.897, 3.944, -7.589], [-7.885, 7.874, -6.278], [-3.916, 3.935, -6.265], [-3.953, 7.862, -6.272], [0.004, -0.002, -6.289], [0.03, 3.921, -6.275], [-7.861, 9.827, -4.842], [-3.93, 5.896, -4.842], [-7.861, 5.896, -4.842], [0.0, 1.965, -4.842], [0.0, 5.896, -4.842], [-9.826, 9.827, -3.402], [-5.896, 5.896, -3.402], [-5.896, 9.827, -3.402], [-1.965, 1.965, -3.402], [-1.965, 5.896, -3.402], [-9.826, 7.862, -2.06], [-5.896, 3.931, -2.06], [-5.896, 7.862, -2.06], [1.965, 3.931, -2.06], [-1.965, 3.931, -2.06], [-7.861, 7.862, -0.719], [-3.93, 3.931, -0.719], [-3.93, 7.862, -0.719], [0.0, 0.0, -0.719], [0.0, 3.931, -0.719], [-7.861, 9.827, 0.719], [-3.93, 5.896, 0.719], [-7.861, 5.896, 0.719], [0.0, 1.965, 0.719], [0.0, 5.896, 0.719], [-9.826, 9.827, 2.159], [-5.896, 5.896, 2.159], [-5.896, 9.827, 2.159], [-1.965, 1.965, 2.159], [-1.965, 5.896, 2.159], [-9.826, 7.862, 3.501], [-5.896, 3.931, 3.501], [-5.896, 7.862, 3.501], [1.965, 3.931, 3.501], [-1.965, 3.931, 3.501], [-7.861, 7.862, 4.842], [-3.93, 3.931, 4.842], [-3.93, 7.862, 4.842], [0.0, 0.0, 4.842], [0.0, 3.931, 4.842], [-7.834, 9.824, 6.286], [-3.962, 5.904, 6.297], [-7.828, 5.911, 6.291], [0.033, 1.949, 6.267], [-0.058, 5.892, 6.284], [-1.975, 1.912, 7.615], [-9.793, 9.795, 7.711], [-5.854, 9.82, 7.713], [-2.028, 5.966, 7.762], [-5.892, 5.93, 7.793], [-2.034, 3.854, 8.927], [1.988, 3.904, 9.029], [-9.802, 7.842, 9.099], [-5.797, 7.93, 9.128], [-2.085, 7.938, 9.201], [-0.06, 3.795, 10.199], [-3.953, 3.909, 10.339], [-7.794, 7.932, 10.354], [-7.859, 11.77, 10.423], [-4.011, 7.934, 10.855], [-0.534, 5.756, 11.625], [-2.998, 5.702, 11.713], [-0.201, 1.989, 11.838], [-7.708, 9.804, 11.983], [-6.928, 6.301, 12.082], [-5.358, 9.897, 13.327], [0.944, 4.432, 13.361], [-4.627, 6.793, 13.366], [-3.731, 3.676, 13.369], [-10.018, 9.176, 13.405], [-1.774, 5.606, 14.19], [-7.33, 7.962, 14.203], [-6.528, 4.773, 14.242], [-1.067, 2.459, 14.269], [-8.109, 11.121, 14.274], [-9.777, 7.532, 15.054], [-5.089, 8.336, 15.067], [0.455, 5.976, 15.076], [1.2, 2.838, 15.083], [-4.311, 5.195, 15.089], [-6.445, 9.776, 15.425], [-0.151, 4.268, 15.44], [-4.877, 3.485, 15.439], [0.618, 1.141, 15.451], [-5.699, 6.619, 15.457], [-8.107, 6.223, 16.31], [-3.395, 7.009, 16.324], [-8.896, 9.376, 16.33], [-2.605, 3.885, 16.339], [2.113, 4.661, 16.353], [0.122, 2.664, 17.259], [-0.668, 5.811, 17.24], [-5.391, 5.018, 17.249], [-6.175, 8.164, 17.239], [-10.879, 7.376, 17.246], [-2.336, 2.268, 18.154], [-3.123, 5.409, 18.15], [-3.911, 8.548, 18.142], [-8.619, 7.759, 18.146], [2.387, 3.044, 18.154], [1.017, 4.482, 18.522], [-3.699, 3.693, 18.514], [-4.488, 6.835, 18.51], [-5.267, 9.974, 18.507], [-9.985, 9.191, 18.517], [-1.427, 4.083, 19.408], [-2.216, 7.224, 19.405], [-6.933, 6.434, 19.404], [-7.716, 9.577, 19.404], [-0.64, 0.931, 19.41], [1.292, 2.868, 20.314], [0.506, 6.019, 20.309], [-4.214, 5.23, 20.31], [-5.0, 8.369, 20.309], [-9.717, 7.581, 20.309], [-1.152, 2.469, 21.197], [-1.942, 5.62, 21.201], [-6.66, 4.828, 21.2], [-7.448, 7.966, 21.199], [-8.232, 11.114, 21.202], [2.199, 4.684, 21.57], [-2.521, 3.906, 21.567], [-3.304, 7.042, 21.567], [-8.026, 6.253, 21.566], [-8.816, 9.398, 21.565], [-0.254, 4.287, 22.46], [-4.966, 3.508, 22.464], [-5.761, 6.642, 22.473], [-6.555, 9.781, 22.467], [0.528, 1.132, 22.478]]}, "structure_relaxed_in_r2scan": {"lattice_angstrom": [[3.93, 3.931, 0.0], [-11.791, 7.861, 0.0], [-0.414, -0.506, 41.214]], "species": ["Nb", "Nb", "Nb", "Nb", "Nb", "B", "B", "B", "B", "B", "B", "B", "B", "B", "B", "Nb", "Nb", "Nb", "Nb", "Nb", "Nb", "Nb", "Nb", "Nb", "Nb", "P", "P", "As", "P", "P", "P", "Ga", "Ga", "Ga", "Ga", "Ga", "As", "As", "As", "As", "As", "Ga", "Ga", "Ga", "Ga", "Ga", "P", "P", "P", "P", "P", "Ga", "Ga", "Ga", "Ga", "Ga", "As", "As", "As", "As", "As", "Ga", "Ga", "Ga", "Ga", "Ga", "P", "P", "P", "P", "P", "Ga", "Ga", "Ga", "Ga", "Ga", "As", "As", "As", "As", "As", "Ga", "Ga", "Ga", "Ga", "Ga", "P", "P", "P", "P", "P", "Ga", "Ga", "Ga", "Ga", "Ga", "As", "As", "As", "As", "As", "Ga", "Ga", "Ga", "Ga", "Ga", "P", "P", "P", "P", "P", "Ga", "Ga", "Ga", "Ga", "Ga", "As", "Ga", "As", "As", "As", "Nb", "Nb", "Nb", "Nb", "Nb", "Nb", "Nb", "Nb", "Nb", "Nb", "B", "B", "B", "B", "B", "B", "B", "B", "B", "B", "Nb", "Nb", "Nb", "Nb", "Nb", "Nb", "Nb", "Nb", "Nb", "Nb", "B", "B", "B", "B", "B", "B", "B", "B", "B", "B", "Nb", "Nb", "Nb", "Nb", "Nb", "Nb", "Nb", "Nb", "Nb", "Nb", "B", "B", "B", "B", "B", "B", "B", "B", "B", "B", "Nb", "Nb", "Nb", "Nb", "Nb"], "cartesian_positions_angstrom": [[-1.846, 2.819, -17.852], [-8.149, 8.312, -17.857], [-7.355, 5.156, -17.862], [2.864, 3.594, -17.851], [-2.641, 5.954, -17.854], [-0.373, 6.354, -16.982], [0.392, 3.182, -16.972], [-10.599, 7.887, -16.957], [-5.898, 8.667, -16.965], [-5.089, 5.557, -16.958], [-6.499, 6.997, -16.606], [-5.675, 3.862, -16.59], [-0.928, 4.634, -16.595], [-7.286, 10.149, -16.574], [-0.191, 1.484, -16.549], [1.34, 5.0, -15.816], [-8.922, 6.54, -15.802], [-3.403, 4.259, -15.751], [-4.239, 7.383, -15.754], [-9.746, 9.71, -15.698], [-7.033, 8.509, -14.888], [-1.5, 6.215, -14.867], [-6.179, 5.394, -14.846], [-0.663, 3.079, -14.836], [-7.756, 11.665, -14.79], [1.658, 3.456, -13.77], [-9.348, 7.974, -13.793], [-3.045, 2.415, -13.708], [-5.634, 7.342, -13.253], [-2.121, 4.54, -13.133], [-1.936, 7.8, -12.924], [-7.869, 11.793, -12.101], [-7.728, 7.866, -11.987], [-0.009, 3.88, -11.927], [-3.904, 7.804, -11.719], [-3.999, 4.066, -11.564], [-7.848, 9.856, -10.548], [-0.024, 1.9, -10.5], [-7.901, 5.945, -10.455], [0.043, 5.855, -10.384], [-3.928, 5.974, -10.148], [-9.816, 9.807, -9.063], [-5.937, 9.866, -9.012], [-1.93, 1.931, -8.96], [-5.981, 5.928, -8.904], [-1.888, 5.883, -8.871], [-9.836, 7.878, -7.652], [1.981, 3.888, -7.652], [-5.93, 7.913, -7.619], [-1.943, 3.893, -7.597], [-5.897, 3.947, -7.584], [-7.884, 7.872, -6.282], [-3.92, 3.936, -6.268], [-3.951, 7.86, -6.277], [0.001, -0.003, -6.292], [0.026, 3.92, -6.28], [-7.861, 9.827, -4.842], [-3.93, 5.896, -4.842], [-7.861, 5.896, -4.842], [0.0, 1.965, -4.842], [0.0, 5.896, -4.842], [-9.826, 9.827, -3.402], [-5.896, 5.896, -3.402], [-5.896, 9.827, -3.402], [-1.965, 1.965, -3.402], [-1.965, 5.896, -3.402], [-9.826, 7.862, -2.06], [-5.896, 3.931, -2.06], [-5.896, 7.862, -2.06], [1.965, 3.931, -2.06], [-1.965, 3.931, -2.06], [-7.861, 7.862, -0.719], [-3.93, 3.931, -0.719], [-3.93, 7.862, -0.719], [0.0, 0.0, -0.719], [0.0, 3.931, -0.719], [-7.861, 9.827, 0.719], [-3.93, 5.896, 0.719], [-7.861, 5.896, 0.719], [0.0, 1.965, 0.719], [0.0, 5.896, 0.719], [-9.826, 9.827, 2.159], [-5.896, 5.896, 2.159], [-5.896, 9.827, 2.159], [-1.965, 1.965, 2.159], [-1.965, 5.896, 2.159], [-9.826, 7.862, 3.501], [-5.896, 3.931, 3.501], [-5.896, 7.862, 3.501], [1.965, 3.931, 3.501], [-1.965, 3.931, 3.501], [-7.861, 7.862, 4.842], [-3.93, 3.931, 4.842], [-3.93, 7.862, 4.842], [0.0, 0.0, 4.842], [0.0, 3.931, 4.842], [-7.832, 9.827, 6.278], [-3.954, 5.905, 6.292], [-7.835, 5.907, 6.284], [0.035, 1.953, 6.264], [-0.051, 5.895, 6.279], [-1.968, 1.917, 7.622], [-9.787, 9.805, 7.713], [-5.862, 9.83, 7.718], [-2.014, 5.97, 7.764], [-5.898, 5.92, 7.78], [-2.01, 3.87, 8.918], [2.002, 3.915, 9.031], [-9.793, 7.855, 9.088], [-5.815, 7.918, 9.096], [-2.071, 7.938, 9.191], [-0.038, 3.797, 10.207], [-3.929, 3.914, 10.338], [-7.797, 7.91, 10.375], [-7.832, 11.802, 10.432], [-4.051, 7.919, 10.824], [-0.544, 5.757, 11.64], [-2.972, 5.728, 11.708], [-0.216, 2.022, 11.849], [-7.686, 9.826, 11.972], [-6.92, 6.302, 12.128], [-5.365, 9.892, 13.293], [0.98, 4.401, 13.367], [-4.636, 6.806, 13.348], [-3.716, 3.661, 13.356], [-9.995, 9.18, 13.415], [-1.779, 5.593, 14.217], [-7.331, 7.97, 14.234], [-6.523, 4.763, 14.281], [-1.077, 2.442, 14.285], [-8.147, 11.12, 14.291], [-9.769, 7.515, 15.05], [-5.077, 8.325, 15.05], [0.466, 5.967, 15.08], [1.209, 2.824, 15.101], [-4.283, 5.191, 15.07], [-6.441, 9.786, 15.43], [-0.133, 4.262, 15.43], [-4.84, 3.477, 15.431], [0.616, 1.141, 15.446], [-5.683, 6.622, 15.457], [-8.107, 6.211, 16.319], [-3.398, 7.007, 16.332], [-8.9, 9.355, 16.349], [-2.607, 3.873, 16.35], [2.108, 4.645, 16.364], [0.127, 2.665, 17.256], [-0.656, 5.809, 17.229], [-5.373, 5.015, 17.237], [-6.167, 8.166, 17.225], [-10.869, 7.379, 17.237], [-2.335, 2.258, 18.152], [-3.124, 5.399, 18.147], [-3.916, 8.541, 18.138], [-8.617, 7.745, 18.142], [2.387, 3.034, 18.155], [1.004, 4.491, 18.52], [-3.709, 3.701, 18.511], [-4.499, 6.844, 18.506], [-5.279, 9.983, 18.505], [-10.001, 9.202, 18.518], [-1.439, 4.08, 19.405], [-2.23, 7.221, 19.398], [-6.943, 6.427, 19.403], [-7.729, 9.574, 19.4], [-0.653, 0.928, 19.408], [1.286, 2.877, 20.306], [0.498, 6.026, 20.3], [-4.22, 5.235, 20.299], [-5.007, 8.376, 20.293], [-9.725, 7.586, 20.295], [-1.159, 2.467, 21.189], [-1.952, 5.615, 21.188], [-6.67, 4.821, 21.184], [-7.457, 7.96, 21.184], [-8.236, 11.111, 21.193], [2.178, 4.702, 21.565], [-2.535, 3.917, 21.556], [-3.319, 7.051, 21.553], [-8.046, 6.266, 21.555], [-8.836, 9.414, 21.557], [-0.28, 4.294, 22.45], [-4.998, 3.508, 22.449], [-5.793, 6.64, 22.457], [-6.584, 9.782, 22.452], [0.504, 1.137, 22.475]]}}], "notes_on_the_results": {"notes": ["in cells 1 and 3 the two interfaces together are rich in the semiconductor's anions, as the search could choose among a face's endings and add atoms; a real contact with fewer to draw on could have another barrier", "the search could add or remove atoms at the chemical potentials given, as if from a reservoir, and the interface energy includes what that gained; had the two crystals been their only source, with pure elements left over, the same cells would give 2.94 J/m², or less if those elements reacted in turn"]}, "run_times": ["structure search with the learned potential PET-MAD, 6 runs (186 to 219 atoms): 623 to 1,152 s each on 16 vCPUs (AMD EPYC, Intel Xeon).", "r²SCAN relaxation in our DFT code, 3 runs (186 to 215 atoms): 414 to 436 s each on 16 vCPUs (AMD EPYC, Intel Xeon).", "r²SCAN single point in our DFT code (215 atoms): 342 s on 60 vCPUs (AMD EPYC).", "r²SCAN single point in our DFT code, 2 runs (186 to 211 atoms): 162 to 277 s each on 60 vCPUs (AMD EPYC)."]}